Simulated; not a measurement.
{"formula": "HfZrNiP", "space_group": "P2_1/m", "property": "electric field gradients and quadrupole couplings", "method": {"name": "r²SCAN", "program": "our DFT code", "known_error": "In our tests on 74 crystals, 83 quadrupole couplings of various elements lay typically 10% from the measured ones, and within 25% four times in five, though small ones can be far off."}, "notes": ["The gradients are for atoms at rest. Vzz is the tensor's principal value of largest size. A coupling is the size of eQVzz/h, for the isotope's tabulated quadrupole moment Q (Stone, IAEA, INDC(NDS)-0833, 2021).", "Spin–orbit coupling is left out, which can move the gradients at and beside Hf. In our tests it moved some heavy elements' by next to nothing, and Bi's in Bi₂Se₃ by over half.", "The gradient at Ni is less sure than the known error says. In our repeats of gradients over 0.3 × 10²¹ V/m² that passed our other checks, our DFT code's and VASP's sizes differed by over a quarter at 17 of 48 sites of Ni and 12 of 44 of Ir, against 4% of all others."], "caution": "Some of these results are doubtful; see the notes after them.", "structure": {"cell": {"a": 5.212, "b": 3.596, "c": 7.432, "beta": 109.81}, "sites": [["Hf", "2e", 0.214, 0.25, 0.4237], ["Zr", "2e", 0.7207, 0.25, 0.9304], ["Ni", "2e", 0.145, 0.25, 0.7859], ["P", "2e", 0.6415, 0.25, 0.2916]], "relaxed_in": "r²SCAN", "starting_structure": "a calculated one from the Open Quantum Materials Database"}, "values": {"sites": {"Hf": {"Vzz_1e21_V_per_m2": 5.96, "asymmetry": 0.71, "Vzz_axis": "at 56° to its shortest bond (to Ni)", "isotope": "177Hf", "quadrupole_coupling_size_MHz": 486, "highest_NQR_line_MHz": 98.4}, "Zr": {"Vzz_1e21_V_per_m2": -3.2, "asymmetry": 0.52, "isotope": "91Zr", "quadrupole_coupling_size_MHz": 13.6, "highest_NQR_line_MHz": 3.89}, "Ni": {"Vzz_1e21_V_per_m2": -2.42, "asymmetry": 0.56, "isotope": "61Ni", "quadrupole_coupling_size_MHz": 9.5, "highest_NQR_line_MHz": 4.99}, "P": {"Vzz_1e21_V_per_m2": 1.05, "asymmetry": 0.04}}}, "ground_state": {"method": "r²SCAN", "program": "our DFT code", "energy_above_hull_meV_per_atom": 29, "magnetic_order": "none"}, "notes_on_the_results": {"notes": ["At Zr, Ni and P, a coarser mesh of k-points may change the gradient by up to a quarter, or by 0.04 × 10²¹ V/m² where it is small.", "The remaining notes are on the crystal's structure and ground state.", "The crystal lies 29 meV per atom above another structure of this formula, one from our own calculations in space group P2_1/m too but with its atoms arranged differently."]}, "run_times": {"this_property": ["Our DFT code, r²SCAN single point with electric field gradients, 2 runs (8 atoms): 22 s (1,404 k-points) and 46 s (3,024 k-points) on 16 vCPUs (AMD EPYC)."]}}